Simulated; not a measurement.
{"formula": "NiPt6Zn5", "space_group": "Immm", "property": "electric field gradients and quadrupole couplings", "method": {"name": "r²SCAN", "program": "our DFT code", "known_error": "These runs use our DFT code's usual PAW data, as the ground state did."}, "notes": ["The gradients are for atoms at rest. Vzz is the tensor's principal value of largest size. A coupling is the size of eQVzz/h, for the isotope's tabulated quadrupole moment Q (Stone, IAEA, INDC(NDS)-0833, 2021). A site's number counts its element's sites in the structure's order.", "Spin–orbit coupling is left out, which can move the gradients at and beside Pt. In our tests it moved some heavy elements' by next to nothing, and Bi's in Bi₂Se₃ by over half.", "The gradients are those of the magnetic state, whose order, uneven filling of the orbitals or slight distortion can give a site a gradient or an asymmetry that the structure's symmetry forbids. Where it makes a site's atoms differ, the largest is given. An NQR line leaves out the hyperfine field of that order, which would split it.", "The remaining notes are on the crystal's structure and ground state.", "A non-collinear magnetic order, of which none was calculated, may be lower.", "r²SCAN can give a metal moments that are too large, or that the real one lacks, and can choose the wrong order."], "caution": "Some of these results are doubtful; see the notes after them.", "values": {"sites": {"Ni": {"Vzz_1e21_V_per_m2": -4.49, "asymmetry": 0.92, "isotope": "61Ni", "quadrupole_coupling_size_MHz": 17.6, "highest_NQR_line_MHz": 9.97}, "Pt1": {"Vzz_1e21_V_per_m2": 15.0, "asymmetry": 0.42, "Vzz_axis": "along b"}, "Pt2": {"Vzz_1e21_V_per_m2": 18.6, "asymmetry": 0.1, "Vzz_axis": "along b"}, "Zn1": {"Vzz_1e21_V_per_m2": -2.68, "asymmetry": 0.32, "isotope": "67Zn", "quadrupole_coupling_size_MHz": 7.9, "highest_NQR_line_MHz": 2.33}, "Zn2": {"Vzz_1e21_V_per_m2": -2.26, "asymmetry": 0.07, "isotope": "67Zn", "quadrupole_coupling_size_MHz": 6.66, "highest_NQR_line_MHz": 2.0}, "Zn3": {"Vzz_1e21_V_per_m2": -1.79, "asymmetry": 0.04, "isotope": "67Zn", "quadrupole_coupling_size_MHz": 5.28, "highest_NQR_line_MHz": 1.58}}}, "structure": {"cell": {"a": 4.009, "b": 6.98, "c": 11.996}, "sites": [["Ni", "2a", 0, 0, 0], ["Pt", "4h", 0, 0.2508, 0.5], ["Pt", "8l", 0, 0.2492, 0.1664], ["Zn", "2d", 0.5, 0, 0.5], ["Zn", "4i", 0, 0, 0.3336], ["Zn", "4j", 0.5, 0, 0.1627]], "relaxed_in": "r²SCAN", "starting_structure": "a calculated one from the Alexandria database"}, "ground_state": {"method": "r²SCAN", "program": "our DFT code", "energy_above_hull_meV_per_atom": 6, "magnetic_order": "antiferromagnetic", "kind_of_order_is_decided_in_this_method": false}, "notes_on_the_results": {"notes": ["The gradient at Pt1 and Pt2 is what is left of large parts that cancel.", "The gradient at Ni is less sure than the known error says. In our repeats of gradients over 0.3 × 10²¹ V/m² that passed our other checks, our DFT code's and VASP's sizes differed by over a quarter at 17 of 48 sites of Ni, against 4% of the sites of most other elements.", "At Ni, Zn1, Zn2 and Zn3, a coarser mesh of k-points may change the gradient by up to a quarter, or by 0.04 × 10²¹ V/m² where it is small.", "We haven't compared a gradient at Pt1 and Pt2 with measurement, so the known error doesn't cover it.", "Where the asymmetry is near 1, Vzz's sign and axis say little.", "The remaining notes are on the crystal's structure and ground state.", "The magnetic order is undecided, since the lowest states are too close to rank with confidence."]}, "run_times": {"this_property": ["Our DFT code, r²SCAN single point with electric field gradients (24 atoms, 576 k-points, spin-polarised): 4.9 min on 16 vCPUs (Intel Xeon).", "Our DFT code, r²SCAN single point with electric field gradients on a coarser k-mesh as a check (24 atoms, 294 k-points, spin-polarised): 5.4 min on 16 vCPUs (Intel Xeon).", "Together these used 2.7 vCPU-hours."]}}